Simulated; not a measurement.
{"formula": "FeSb3(PO4)6", "space_group": "R3", "property": "band gap and magnetic moments under pressure", "method": {"name": "r²SCAN+U (U = 2.5 eV on Fe), from cells of slightly less and more volume with the shape and atoms relaxed, at 0 K", "program": "dft", "known_error": "In our tests of r²SCAN on nine mostly stiff crystals without moments, the gap's dE/d ln V was on average 1.0 eV from the measured one and its dE/dP 7 meV per GPa, though a soft crystal's error per GPa can be many times that, and those tests say nothing of a magnet's slopes."}, "notes": ["The slopes leave out spin–orbit coupling, which can change them.", "The remaining notes are on the crystal's structure and ground state.", "In our tests on oxides, the gap in r²SCAN with a U missed measured ones by 0.5 eV on average, and was about as often too wide as too narrow.", "r²SCAN+U can choose the wrong magnetic order, or give one to a crystal that really has none."], "caution": "The crystal's structure or ground state is in some doubt; see the notes after the results.", "values": {"gap_slope_with_pressure_meV_per_GPa": 16.9, "gap_slope_with_log_volume_eV": -1.2, "least_direct_gap_slope_with_log_volume_eV": -3.09, "log_moment_slope_with_log_volume": 0.01, "hydrostatic_bulk_modulus_GPa": 70.8}, "structure": {"cell": {"a": 8.322, "c": 22.278}, "sites": [["Fe", "3a", 0, 0, 0.0038], ["Sb", "3a", 0, 0, 0.2145], ["Sb", "3a", 0, 0, 0.5002], ["Sb", "3a", 0, 0, 0.7094], ["P", "9b", 0.0027, 0.2859, 0.1059], ["P", "9b", -0.002, 0.7128, 0.6087], ["O", "9b", 0.0808, 0.2189, 0.7601], ["O", "9b", 0.0805, 0.2206, 0.0576], ["O", "9b", -0.007, 0.8014, 0.5484], ["O", "9b", -0.0236, 0.8061, 0.2691], ["O", "9b", 0.1445, 0.46, 0.8337], ["O", "9b", 0.1991, 0.7534, 0.3251], ["O", "9b", 0.1898, 0.7521, 0.6222], ["O", "9b", 0.1297, 0.4972, 0.1153]], "relaxed_in": "r²SCAN+U (U = 2.5 eV on Fe)", "starting_structure": "a calculated one from the Materials Project"}, "ground_state": {"method": "r²SCAN+U", "program": "dft", "energy_above_hull_meV_per_atom": 0, "band_gap_eV": 3.4, "band_gap_with_spin_orbit_eV": 3.39, "magnetic_order": "ferromagnetic", "kind_of_order_is_decided_in_this_method": false}, "notes_on_the_results": {"notes": ["With 2% less and more volume (steps of 0.02 in ln V), and the shape and atoms relaxed, in the same magnetic order, the pressure changes by +1.45 and −1.38 GPa, which is a bulk modulus of 70.8 GPa. Each 1% of volume changes a by 0.36% and c by 0.27%.", "The r²SCAN+U gap changes by +20 meV when squeezed and by −28 meV when stretched, so dE/d ln V is −1.20 eV and dE/dP is 16.9 meV per GPa.", "The least direct gap changes by +59 meV when squeezed and by −64 meV when stretched, so its dE/d ln V is −3.09 eV and its dE/dP is 43.7 meV per GPa.", "The integral of the spin density's size, which is 0.15 μB per atom, changes by −0.02% when squeezed and by +0.02% when stretched, so d ln m/d ln V is 0.01. The net moment doesn't change.", "The remaining notes are on the crystal's structure and ground state.", "The crystal's relaxation moved far from the starting structure.", "The magnetic order is undecided, since the lowest states are too close to rank with confidence. The spins lie 8.3 Å or more apart and hardly couple, so they would be paramagnetic at all but the lowest temperatures."]}, "run_times": {"this_property": ["r²SCAN+U relaxation in a fixed cell, 5 runs (34 atoms, 98 k-points, spin-polarised): from 46 s (2 steps) to 95 s (5 steps) on 16 vCPUs (AMD EPYC), summing to 6.1 min.", "r²SCAN+U single point with band energies, 3 runs (34 atoms, 98 k-points, bands at 33 k-points, spin-polarised): 45 to 59 s each on 16 vCPUs (AMD EPYC), summing to 2.5 min.", "Together these used 2.3 vCPU-hours."]}}